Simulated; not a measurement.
{"formula": "Hf2Ru5GeB2", "space_group": "P4/mbm", "property": "optical response and colour of a metal", "method": {"name": "r²SCAN", "program": "dft", "known_error": "In our tests on 21 metals, its reflectance near 633 nm missed the measured one by 4 percentage points in the median, but by 19 to 28 in copper, TiN and AuAl₂, and in an earlier test by 38 in VN."}, "notes": ["The spectrum is that of independent particles, without local fields or spin–orbit coupling. The free electrons' damping isn't calculated, but taken as 0.1 eV. The transitions between bands are smeared by 0.1 eV, and their lifetimes, which would smooth peaks and dips, are left out.", "A reflectance is a flat surface's at normal incidence, and the colour is that of its mirror reflection in daylight. They and ε are means over polarisations. The film is free-standing and has that mean ε, and the sunlight is AM1.5G. The sphere is far smaller than the wavelength, and a value for a range is a mean over photon energy.", "The lowest plasmon is taken as the first energy at which ε₁ rises through zero with an ε₂ under 2, or under 5 if that zero is sharp. The strongest peak of energy loss can lie far higher. Over 8 eV ε₁ often grazes zero, so the plasmon can be many eV wide, and another zero could have counted. Its energy hasn't been tested against measurement."], "structure": {"cell": {"a": 9.294, "c": 3.044}, "sites": [["Hf", "4g", 0.1751, 0.6751, 0], ["Ru", "2c", 0, 0.5, 0.5], ["Ru", "8j", 0.0698, 0.2138, 0.5], ["Ge", "2a", 0, 0, 0], ["B", "4g", 0.3762, 0.8762, 0]], "relaxed_in": "r²SCAN", "starting_structure": "a calculated one from the Alexandria database"}, "values": {"unscreened_plasma_energy_of_free_electrons_eV": 3.39, "least_unscreened_plasma_energy_over_polarisations_eV": 2.19, "polarisation_of_plasmon_and_onset": "along c", "lowest_plasmon_eV": 22.36, "interband_onset_eV": null, "reflectance_percent": {"450 nm": 49, "550 nm": 45, "633 nm": 47, "650 nm": 47}, "permittivity_at_633_nm": {"ε1": 13, "ε2": 18}, "interband_ε2": {"0.5 eV": 36, "0.75 eV": 27, "1 eV": 17, "1.25 eV": 11, "1.5 eV": 13, "2 eV": 17, "3 eV": 20, "5 eV": 13}, "colour_CIELAB": {"L*": 73, "a*": 1, "b*": -3, "C*": 3}, "sunlight_absorbed_by_an_opaque_piece_percent": 51, "daylight_through_a_10_nm_film_percent": 24, "width_of_hyperbolic_range_eV": 0.0, "absorption_of_a_small_sphere_in_water_um2_per_um3": {"400 to 700 nm": 7.8, "700 to 1350 nm": 5.2}, "mean_interband_ε2_from_800_to_2500_nm": 20}, "ground_state": {"method": "r²SCAN", "program": "dft", "energy_above_hull_meV_per_atom": 0, "magnetic_order": "none"}, "notes_on_the_results": {"notes": ["The free electrons' plasma energy is 3.39 eV (2.2 across c and 5.0 along c). The plasmon is given for light polarised along c, where the crystal conducts best. That polarisation's ε₁ first rises through zero at 1.04 eV, but with an ε₂ of 8.4 that is too damped to count as a plasmon. The lowest zero that is sharp, or has little loss, is the plasmon at 22.36 eV.", "Up to 8 eV, the mean ε₂ of the transitions between bands has a local peak of 22 at 3.4 eV. For light polarised along c, the ε₂ of the transitions between bands is already over 1 at 0.3 eV, the lowest energy that is looked at, so no onset is given. A clear window, in which it stays under 1 just above the plasmon, is looked for only where the plasmon lies under 5 eV.", "At 633 nm, depending on the polarisation, it reflects 48% across c and 43% along c, a contrast of 6 points by the unrounded values.", "Between 0.5 and 5 eV, a small sphere of it in water absorbs with its most prominent peak at 0.98 eV, where its cross-section for each volume is 7.1 μm² per μm³ and ε is −3.3 + 7.8i for the polarisation that absorbs most. By 5 eV that cross-section has risen further, to 39. The sphere's plasmon needs ε₁ near −3.5 and a small ε₂.", "From 3.97 eV to 4.57 eV, ε₁ is negative for one polarisation and positive for another, and that is the widest of several such stretches. But to count as hyperbolic it has to be larger in size than ε₂ in both, and no such range is 0.05 eV wide. Within that stretch it comes nearest at 4.30 eV, where ε is 1.2 + 16i across c and −1.3 + 16i along c."]}, "run_times": {"this_property": ["r²SCAN single point with independent-particle optics (20 atoms, 224 k-points, 112-point k-mesh for the optics, 307 bands, k·p interpolation between the k-points): 9.5 min on 4 vCPUs (Intel Xeon)."]}}